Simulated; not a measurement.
{"formula": "Ag2MgSiS4", "space_group": "I-4", "property": "point defect", "of": {"defect": "Al on Si's site"}, "method": {"name": "r²SCAN supercell at one k-point, searched from several starting structures in PBEsol, corrected for its size, and set against HSE06's band edges", "program": "VASP 6.6.1, with our DFT code for the band edges and the permittivity, and pydefect 0.10.1 for the correction", "known_error": "Twenty-four acceptors' levels were 0.26 eV from measured ones on average, and mostly too deep; formation energies were 0.5 eV off for Schottky and Frenkel pairs, nearly all in halides, and a like calculation of neutral oxygen vacancies was 0.8 eV off."}, "notes": ["Charges from +1 to −1 were calculated, in a supercell of 48 atoms whose images lie 10.5 Å apart. There, at one mean-value k-point, away from Γ, VASP relaxed nine defect structures with PBEsol, and then, with r²SCAN, the best at each charge that the defect held. A relaxation stops, often at its first step in the second functional, once it is predicted to gain under 4 meV more in the first or 8 meV in the second, and that gain is counted. One that runs out of steps may have up to 50 meV left. The size correction (after Kumagai and Oba) uses a static permittivity of 7.3 to 7.9 by axis.", "The remaining notes are on the crystal's structure and ground state.", "r²SCAN puts Cu's and Ag's filled d levels too high, so such a compound's gap is typically 0.6 to 1.1 eV too narrow, and can close."], "caution": "Some of these results are doubtful; see the notes after them.", "structure": {"cell": {"a": 5.714, "c": 10.617}, "sites": [["Ag", "2a", 0, 0, 0], ["Ag", "2c", 0, 0.5, 0.25], ["Mg", "2b", 0, 0, 0.5], ["Si", "2d", 0, 0.5, 0.75], ["S", "8g", 0.2088, 0.276, 0.6348]], "relaxed_in": "r²SCAN", "starting_structure": "a calculated one from the Alexandria database"}, "values": {"host_band_gap_eV": 2.93, "stable_charges": [0, -1], "transition_levels": [{"charges": "0/-1", "above_valence_band_eV": 0.28, "below_conduction_band_eV": 2.65, "kind": "probably a shallow acceptor"}], "formation_energy_with_fermi_level_at_valence_band_top_eV": {"0": 1.37, "-1": 1.66}, "formation_energy_with_fermi_level_in_mid_gap_eV": 0.19, "growth_for_these_energies": {"favours_the_defect": "most", "chemical_potentials_from_elements_at_0_K_eV": {"Al": -3.39, "Si": -2.32}, "in_equilibrium_with": ["the phases into which the crystal would decompose, in its place", "elemental S", "solid Ag₁₀Si₃S₁₁ from the Materials Project", "solid Ag₈SiS₆ from the Materials Project", "solid AgAlS₂ from the Materials Project"]}, "unpaired_electrons": {"0": 1, "-1": 0}}, "ground_state": {"method": "r²SCAN", "program": "our DFT code", "energy_above_hull_meV_per_atom": 6, "magnetic_order": "none"}, "notes_on_the_results": {"notes": ["Aligned by the mean electrostatic potential, HSE06's valence-band top lies 0.53 eV below r²SCAN's, and its conduction-band bottom 0.16 eV above r²SCAN's, whose gap is 2.24 eV with the supercell's settings. Unless it is said below, a deep level stays put while those edges move, so its depth changes by that edge's shift.", "At a charge of 0 the hole has a wide orbital made of the band's own states, so that hole's energy is counted from the valence-band top, and moves with it from r²SCAN to HSE06.", "At a charge of −1, it has 4 S at 2.24 Å, where Si had 4 S at 2.14 Å. At a charge of 0, with one unpaired electron, it has 4 S at 2.24 Å, where Si had 4 S at 2.14 Å.", "These energies put the crystal 6 meV per atom above its competing phases of other formulas, which is within the functional's error, so it is taken as level with them, which narrows the chemical potentials' range or fixes them.", "The following capture's numbers are only for information, and aren't settled, since a carrier has a wide orbital, which so small a cell confines. At a charge of 0 the defect can capture an electron from the conduction-band bottom, which frees 2.65 eV. The atoms then move, by 0.6 amu^½ Å in mass-weighted distance, and give 0.10 eV to phonons, so the emission peaks at 2.55 eV. Of that relaxation, 0.09 eV is the correction for the cell's size, mostly for the ions' polarisation beyond it. The motion and its forces are only those within the cell. They relax too little within the cell for the phonons' energy to be told from noise, but by a classical estimate the band is 0.17 eV wide at half its height at 300 K. As it came, that energy is 33 meV, for a Huang–Rhys factor of 3.1, which is only for information. The two states' parabolas cross 15.8 eV up, which is the classical barrier to capture without light. Any error in HSE06's gap passes into these energies.", "These further numbers aren't settled. At a charge of 0 the search for a trapped hole found one that is bound by 0.38 eV, but only 20% of it lies on its leading atom. The distortion that traps the hole costs 0.43 eV, so that its light would peak at 2.12 eV.", "With the Fermi level at the valence-band top, the formation energy is 1.48 eV at a charge of +1. By these runs that charge is never stable, and in a larger cell the defect may not keep it.", "With the Fermi level less than 1.27 eV below the conduction-band bottom its energy is below zero, so it would form until it had pushed the Fermi level back.", "The level (0/−1) is probably shallow, since nearly all of its depth is the correction for the cell's size. Only the nearest neighbours are listed, so longer bonds may be left out. HSE06 often makes so wide a gap too narrow, by a few tenths of an eV or, in the widest, by over 2 eV, so levels may lie further from one edge or both than is given, and one just inside the true gap may be missed. The edges' error also passes into the formation energies of charged states, and of those with a shallow or localised carrier."]}, "run_times": {"this_property": ["Our DFT code, r²SCAN single point (8 atoms, 4×4×4 k-mesh): 7 s on 4 vCPUs (Intel Xeon).", "Our DFT code, HSE06 single point with band energies (8 atoms, 4×4×4 k-mesh, bands at 1 k-point): 26 s on 16 vCPUs (Intel Xeon).", "Our DFT code, r²SCAN single point with band energies (8 atoms, 5×5×5 k-mesh, bands at 4 k-points): 6 s on 4 vCPUs (Intel Xeon).", "Our DFT code, r²SCAN DFPT Γ-point phonons, permittivity and Born charges with their ground state (8 atoms, 5×5×5 k-mesh, further k-points of its own for the field's response): 38 s on 16 vCPUs (Intel Xeon).", "pydefect, finite-size charge corrections, 16 runs: 2 to 3 s each on 4 vCPUs (AMD EPYC), summing to 42 s.", "Its runs, timed or not, include those on the perfect crystal, and any on an element, but not those behind its hull of competing phases."]}}